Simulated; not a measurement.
{"formula": "La2Rh3Si", "space_group": "R-3m", "property": "relaxed structure and formation energy", "method": {"name": "r²SCAN", "program": "dft", "known_error": "On alloys and other crystals with few anions or none in our tests, it missed measured formation enthalpies by 0.05 eV per atom and volumes by 1.5% on average. Its competing phases and elements may have used any of our builds. Put on one zero, their energies agreed within 0.13 meV per atom in nine of ten, but about one magnetic run in fifty ended in another state."}, "notes": ["A learned potential took the relaxation's first steps, and DFT finished it. No distortion of lower symmetry was looked for, except any that an order of spins or orbitals brings, so the crystal may be unstable against one.", "The hull is built from a list of measured and predicted phases of these elements, in the same method. Most of those were relaxed by a learned potential and then loosely by DFT, which in a few left the potential's cell as it was.", "In our tests the cohesive energies of 22 transition metals missed by 0.4 eV per atom on average, and a compound carries its elements' errors in proportion.", "The states at the Fermi level are averaged over about 0.1 eV.", "The formation energy is relative to double hcp La, fcc Rh and diamond Si.", "Our list of phases has no other structure of this formula, so none was compared."], "values": {"formation_energy_eV_per_atom": -0.922, "energy_above_hull_meV_per_atom": 62, "cohesive_energy_eV_per_atom": 5.73, "band_gap_eV": 0.0, "states_at_fermi_level_per_eV_per_atom": 0.46, "unenhanced_sommerfeld_coefficient_mJ_per_K2_per_mol_of_atoms": 1.08, "density_g_per_cm3": 9.18, "volume_Å3_per_atom": 18.53, "magnetic_order": "none", "dimensions_of_bonding": 3, "is_polar": false, "nearest_neighbours_Å": {"Rh–Si": 2.57, "La–Rh": 2.89}, "neighbours": {"La": "9 Rh (3 at 2.89 and 6 at 3.25 Å), 4 La (1 at 3.13 and 3 at 3.39 Å) and 3 Si at 3.32 Å", "Rh": "2 Si at 2.57 Å (180° apart), 4 Rh at 2.85 Å and 6 La (2 at 2.89 and 4 at 3.25 Å)", "Si": "6 Rh at 2.57 Å and 6 La at 3.32 Å [icosahedron]"}, "lowest_mixture_of_other_formulas": [{"formula": "LaRh2Si", "space_group": "Cmcm", "share_of_atoms": 0.667, "formation_energy_eV_per_atom": -1.071, "structure_is_by_analogy": true}, {"formula": "LaRh", "space_group": "P6_3/mmc", "share_of_atoms": 0.333, "formation_energy_eV_per_atom": -0.812, "structure_is_from": "Alexandria"}], "energy_above_that_mixture_meV_per_atom": 62}, "structure": {"cell": {"a": 5.705, "c": 11.83}, "sites": [["La", "6c", 0, 0, 0.3678], ["Rh", "9d", 0.5, 0, 0.5], ["Si", "3a", 0, 0, 0]], "relaxed_in": "r²SCAN", "before_relaxation": {"source": "a calculated one from the Alexandria database", "space_group": "R-3m", "cell": {"a": 5.729, "c": 11.907}, "sites": [["La", "6c", 0, 0, 0.3694], ["Rh", "9d", 0.5, 0, 0.5], ["Si", "3a", 0, 0, 0]]}}, "notes_on_the_results": {"notes": ["The relaxed crystal is itself among the listed phases, one built by analogy.", "No lower state came from starting with parallel spins."]}, "run_times": {"relaxation_and_ground_state": ["The learned potential PET-MAD, first guess at the structure, which DFT may not use (6 atoms): 9 s on 4 vCPUs (Intel Xeon).", "r²SCAN single point, 5 runs (6 atoms): from 7 s (7×7×7 k-mesh, light settings) to 11 s (7×7×7 k-mesh, spin-polarised, light settings) on 4 vCPUs (AMD EPYC), summing to 46 s.", "r²SCAN relaxation (6 atoms, 400 k-points, 6 steps): 18 s on 4 vCPUs (AMD EPYC).", "r²SCAN single point with band energies (6 atoms, 500 k-points, bands at 247 k-points): 16 s on 4 vCPUs (AMD EPYC).", "Together these used 5.9 vCPU-minutes."]}}